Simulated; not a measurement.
{"formula": "FeNiIr4Ga2", "space_group": "P4/mmm", "property": "electric field gradients and quadrupole couplings", "method": {"name": "r²SCAN", "program": "our DFT code", "known_error": "These runs use our DFT code's usual PAW data, as the ground state did."}, "notes": ["The gradients are for atoms at rest. Vzz is the tensor's principal value of largest size. A coupling is the size of eQVzz/h, for the isotope's tabulated quadrupole moment Q (Stone, IAEA, INDC(NDS)-0833, 2021). A site's number counts its element's sites in the structure's order.", "Spin–orbit coupling is left out, which can move the gradients at and beside Ir. In our tests it moved some heavy elements' by next to nothing, and Bi's in Bi₂Se₃ by over half.", "The gradients are those of the magnetic state, whose order, uneven filling of the orbitals or slight distortion can give a site a gradient or an asymmetry that the structure's symmetry forbids. Where it makes a site's atoms differ, the largest is given. An NQR line leaves out the hyperfine field of that order, which would split it.", "The remaining notes are on the crystal's structure and ground state.", "r²SCAN puts the magnetic metals Cr, Fe and Co too low in energy beside many of their compounds, so one that has been made can seem unstable, most of all where that element is among its competing phases.", "r²SCAN can give a metal moments that are too large, or that the real one lacks, and can choose the wrong order."], "caution": "Some of these results are doubtful; see the notes after them.", "values": {"sites": {"Fe": {"Vzz_1e21_V_per_m2": 0.18, "asymmetry": 0.0}, "Ni": {"Vzz_1e21_V_per_m2": -4.02, "asymmetry": 0.0, "isotope": "61Ni", "quadrupole_coupling_size_MHz": 15.8, "highest_NQR_line_MHz": 7.88}, "Ir": {"Vzz_1e21_V_per_m2": 0.4, "asymmetry": 0.98, "isotope": "191Ir", "quadrupole_coupling_size_MHz": 7.82, "highest_NQR_line_MHz": 4.49}, "Ga1": {"Vzz_1e21_V_per_m2": -0.11, "asymmetry": 0.0, "isotope": "69Ga", "quadrupole_coupling_size_MHz": 0.461, "highest_NQR_line_MHz": 0.231}, "Ga2": {"Vzz_1e21_V_per_m2": 0.18, "asymmetry": 0.0, "isotope": "69Ga", "quadrupole_coupling_size_MHz": 0.764, "highest_NQR_line_MHz": 0.382}}}, "structure": {"cell": {"a": 4.241, "c": 5.978}, "sites": [["Fe", "1a", 0, 0, 0], ["Ni", "1d", 0.5, 0.5, 0.5], ["Ir", "4i", 0, 0.5, 0.251], ["Ga", "1b", 0, 0, 0.5], ["Ga", "1c", 0.5, 0.5, 0]], "relaxed_in": "r²SCAN", "starting_structure": "a calculated one from the Open Quantum Materials Database"}, "ground_state": {"method": "r²SCAN", "program": "our DFT code", "energy_above_hull_meV_per_atom": 8, "magnetic_order": "ferromagnetic"}, "notes_on_the_results": {"notes": ["At Ir, a coarser mesh of k-points changes the gradient by 13%.", "By Löwdin's projections in our DFT code, Ir's d orbitals hold 8.14 electrons, and dxy + dx²−y² − (dxz + dyz)/2 − dz² is 0.00, with z along the axis of Vzz. These counts move charge from anions to cations, so they compare only between sites with like neighbours, and to about 0.03 electron. A positive imbalance makes Vzz more positive, but uneven p orbitals, which aren't counted, often outweigh it.", "The gradient at Ir is less sure than the known error says.", "The gradient at Ni is less sure than the known error says. In our repeats of gradients over 0.3 × 10²¹ V/m² that passed our other checks, our DFT code's and VASP's sizes differed by over a quarter at 17 of 48 sites of Ni, against 4% of the sites of most other elements.", "At Fe, Ni, Ga1 and Ga2, a coarser mesh of k-points may change the gradient by up to a quarter, or by 0.04 × 10²¹ V/m² where it is small.", "Where the asymmetry is near 1, Vzz's sign and axis say little."]}, "run_times": {"this_property": ["Our DFT code, r²SCAN single point with electric field gradients (8 atoms, 3,528 k-points, spin-polarised): 41 s on 16 vCPUs (Intel Xeon).", "Our DFT code, r²SCAN single point with electric field gradients on a coarser k-mesh as a check (8 atoms, 1,694 k-points, spin-polarised): 2.8 min on 4 vCPUs (Intel Xeon).", "Our DFT code, r²SCAN single point (8 atoms, 810 k-points, spin-polarised): 82 s on 4 vCPUs (AMD EPYC).", "Together these used 28 vCPU-minutes."]}}